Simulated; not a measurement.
{"material": "amorphous SiO₂/largely crystalline HfO₂ with an oxide layer of 50% In and 50% Nb, at 10.9×10¹⁴ cations/cm²", "family": "thinner and thicker dipole layers between amorphous silica and largely crystalline hafnia", "design": {"dopant": "Nb", "codopant": "In", "share": 50, "cations": 12}, "added_cations_1e14_per_cm2": {"In": 5.44, "Nb": 5.44}, "method": "Learned potentials made this structure. NEP89 quenched the two films, and PET-MAD relaxed them, and then, with every mass set to 25 u, melted the middle of the stack at 5000 K, held it at 3200 K for 4.5 ps, cooled it to 1400 K in 9 ps and then to 100 K, and relaxed it. r²SCAN at 500 eV (PAW, Γ point, dipole correction) then relaxed it for up to 12 steps, towards 0.12 eV/Å. Atoms tagged 0 stayed where the potentials put them, and those tagged 2 moved as one body. The undoped stacks' and crystalline oxides' values were calculated beforehand in the DFT code, with the same PAW files. A threshold shift is the vacuum step of a blank, which is the same stack with a layer of HfO₂, less this stack's. The blank's layer has as many cations as this one. What HSE06 adds to the blank is taken from a blank with eight. No cell was tested for whether bonds still join the silica to the hafnia.", "check_against_measurements": "At this dose the method failed its check. With La, Al and Y, mean shifts from the blank were 0.37 V off, where predicting no shift gives 0.29, though the three came out in the measured order. From the stack with no layer, which wasn't the check's zero, they were 0.20 V off. The measured values were interpolated or scaled from other doses, and the other elements and quantities are unchecked at this one. No measured shift was compared for In. No measured shift was compared for Nb.", "limits": "There is no silicon channel, gate metal or fixed charge, and the layer was put at the interface by hand. The potentials have no explicit long-range electrostatics. PET-MAD's energies favour large dipoles more than r²SCAN's do, so it probably exaggerates differences between layers. The slab's free faces can set its gap. The melt's height is fixed by an assumed volume for each oxide, which the added thickness mostly repeats.", "note": "This is one small glass. Its step scatters from glass to glass by 0.6 to 1.2 V, depending on the layer, so only the mean of many is a prediction. A state's shares are as the DFT code divides it among the atoms, and another division would give other shares.", "zero_of_the_shifts": "The blank only adds HfO₂ to HfO₂, which should shift nothing, yet its vacuum step lies 0.41 ± 0.05 V from that of the stack with no layer, for an unknown cause. So the zero of these shifts is unsure by about that much, and those from the blank were mostly more negative than the measured ones. This layer's mean shift is negative from the blank and positive from the stack with no layer, so the calculation doesn't show which way it moves a threshold.", "threshold_shift_of_all_cells_V": {"mean": -0.185, "standard_error": 0.071, "cells": 127, "mean_from_the_stack_with_no_layer": 0.226}, "r2SCAN": {"vacuum_step_hafnia_less_silica_eV": -0.765, "slab_gap_eV": 2.916, "highest_filled_state_shares": {"Si": 0.0, "O": 0.94, "Hf": 0.06, "Nb": 0.0, "In": 0.0}, "lowest_empty_state_shares": {"Si": 0.01, "O": 0.33, "Hf": 0.01, "Nb": 0.63, "In": 0.02}, "threshold_shift_V": 0.123, "largest_force_left_eV_per_angstrom": 0.057, "dopants": {"In": {"effective_coordination_number": 4.7, "oxygen_bond_angstrom": 2.129, "share_of_its_oxygens_on_Si": 0.46, "share_of_its_oxygens_on_Hf": 0.38}, "Nb": {"effective_coordination_number": 4.37, "oxygen_bond_angstrom": 1.9, "share_of_its_oxygens_on_Si": 0.13, "share_of_its_oxygens_on_Hf": 0.43}}, "Si_O_Si_bridges": 42, "oxygens_on_one_Si": 12, "O_O_bonds": 0}, "structure_from_the_learned_potentials": {"cell_angstrom": [10.5, 10.5, 31.0], "elements": "Si Si O O Si O Si O Si Si O O O O O O Si O O Si O O Si O O O O O Si O O O O Si O O Si Si O O Si O Si Si O O Si Si O O O O O O Si O O O O O O O Si O O Si O Si Si O O Si O O O O O O Hf O Hf O O O Hf O O O O O O O Hf O O Hf O O O Hf O Hf Hf Hf Hf O Hf O Hf Hf O Hf O O O O O Hf O O Hf Hf O O Hf Hf O O O O O O O O O Hf Hf O O O Hf O Hf Hf Nb Nb O Nb O O O O O Nb O O O O O In O O O O O In O O In O O Nb O O In Nb In In O O", "tags": "010100001110000111011110010011111110011000011100010101100011100111101110222111122111211111221222111121221221211221212112212121111211122211211112111111111111111111111111111111111111", "positions_angstrom": [[4.026, 0.804, 6.112], [9.012, 4.425, 10.427], [7.85, 9.579, 5.266], [6.481, 7.378, 10.09], [6.425, 9.243, 6.024], [7.815, 1.216, 8.48], [9.622, 6.257, 5.941], [5.628, 2.714, 8.759], [1.17, 8.334, 15.736], [2.706, 2.482, 10.846], [0.958, 5.668, 11.851], [0.784, 2.546, 5.421], [5.471, 4.987, 5.472], [0.204, 5.222, 5.241], [9.85, 6.064, 7.56], [4.54, 7.444, 8.496], [7.056, 2.287, 9.463], [1.85, 9.841, 9.45], [6.724, 6.075, 7.533], [5.832, 6.54, 8.808], [10.34, 4.303, 9.542], [3.621, 3.695, 10.258], [0.522, 4.185, 12.393], [9.876, 7.841, 5.594], [8.093, 5.905, 5.432], [1.94, 1.548, 17.152], [2.8, 4.302, 5.36], [1.184, 4.244, 7.434], [7.39, 6.762, 11.331], [6.92, 1.866, 11.044], [1.433, 6.29, 9.293], [2.188, 1.833, 9.454], [5.827, 0.877, 13.161], [4.662, 3.968, 9.056], [5.556, 5.164, 9.623], [3.598, 0.368, 7.645], [8.024, 10.09, 8.389], [1.906, 6.479, 10.848], [0.199, 7.179, 16.41], [4.524, 2.376, 5.956], [1.084, 0.961, 5.724], [5.212, 10.276, 5.639], [9.383, 9.387, 5.836], [8.608, 9.417, 11.368], [9.482, 3.836, 11.866], [3.722, 1.649, 11.789], [1.238, 4.073, 5.822], [2.177, 0.593, 8.434], [4.113, 4.438, 7.613], [9.278, 10.288, 17.886], [6.049, 7.687, 5.625], [3.503, 6.233, 11.006], [2.629, 0.649, 5.243], [7.953, 9.632, 9.913], [7.272, 1.395, 12.574], [6.734, 9.429, 7.626], [9.28, 9.691, 7.441], [1.032, 0.646, 7.312], [7.92, 3.632, 9.573], [1.504, 3.085, 11.715], [10.142, 9.16, 10.974], [10.432, 10.447, 5.143], [4.257, 4.004, 6.055], [8.379, 0.197, 12.362], [8.6, 5.974, 10.593], [1.197, 9.542, 10.939], [3.748, 10.08, 13.704], [0.467, 5.274, 8.454], [4.45, 0.353, 12.419], [5.229, 3.645, 14.402], [1.973, 8.104, 11.195], [6.55, 6.152, 5.939], [5.534, 9.814, 25.046], [8.0, 8.395, 23.703], [2.985, 9.938, 25.159], [7.856, 7.995, 16.924], [8.922, 2.023, 18.826], [0.316, 1.206, 23.197], [10.402, 1.557, 17.345], [0.008, 9.966, 25.202], [9.836, 1.391, 24.849], [4.155, 2.884, 21.446], [0.319, 8.257, 23.221], [4.132, 9.735, 21.146], [9.603, 4.729, 24.716], [7.675, 5.381, 18.007], [4.422, 7.428, 13.242], [1.227, 9.405, 16.98], [6.612, 1.829, 19.884], [0.252, 4.87, 23.008], [3.096, 6.595, 25.086], [8.024, 4.543, 23.532], [4.745, 4.727, 21.111], [0.6, 3.054, 24.995], [8.469, 6.421, 25.177], [6.756, 9.999, 23.476], [6.401, 9.931, 18.541], [0.406, 4.106, 13.981], [6.481, 4.608, 20.281], [4.162, 6.502, 18.473], [5.564, 1.339, 23.24], [5.629, 8.33, 20.843], [4.239, 8.277, 24.597], [1.929, 3.05, 23.47], [8.052, 0.193, 19.561], [2.752, 8.304, 23.183], [1.641, 10.001, 23.552], [9.286, 0.586, 21.126], [4.291, 1.091, 24.85], [10.114, 8.406, 18.227], [3.792, 1.25, 19.236], [9.661, 8.07, 24.754], [0.409, 6.481, 25.058], [5.412, 5.081, 23.037], [2.83, 4.842, 23.242], [0.663, 9.061, 14.413], [5.817, 1.781, 25.857], [7.965, 6.494, 19.805], [7.139, 6.926, 21.605], [8.687, 3.001, 25.558], [6.965, 6.369, 23.659], [4.956, 1.137, 20.917], [8.075, 0.911, 24.128], [8.966, 4.588, 20.32], [4.359, 4.978, 24.751], [0.384, 4.848, 20.777], [2.28, 6.445, 18.034], [4.115, 6.78, 20.806], [6.131, 7.227, 19.163], [3.515, 3.055, 24.92], [7.898, 5.228, 15.239], [1.468, 6.524, 21.323], [3.654, 8.513, 18.996], [5.588, 6.807, 25.033], [2.769, 1.186, 23.328], [1.723, 6.505, 23.488], [7.592, 3.467, 18.996], [1.595, 10.118, 21.516], [6.047, 4.334, 25.537], [1.204, 4.148, 19.09], [0.747, 5.349, 17.467], [6.693, 10.1, 21.338], [2.468, 8.32, 20.704], [6.876, 2.848, 24.618], [6.12, 2.341, 15.511], [7.044, 6.282, 16.445], [0.823, 1.114, 19.27], [4.218, 8.492, 14.665], [8.568, 8.486, 19.648], [4.787, 9.837, 11.239], [0.992, 8.73, 19.517], [1.102, 2.968, 21.467], [10.096, 1.435, 15.322], [6.444, 9.47, 16.747], [4.021, 4.586, 19.154], [1.46, 0.193, 12.0], [6.866, 0.483, 15.8], [10.035, 6.376, 18.886], [4.52, 9.624, 16.527], [2.967, 10.281, 17.919], [7.663, 2.398, 13.823], [7.016, 3.066, 16.919], [6.602, 5.774, 12.295], [3.074, 4.679, 13.609], [6.008, 8.05, 15.303], [9.233, 3.468, 14.941], [5.465, 8.291, 22.952], [10.076, 3.641, 16.905], [0.948, 0.538, 13.99], [4.457, 2.219, 16.288], [2.687, 7.741, 15.466], [0.528, 1.121, 21.03], [2.392, 4.221, 16.499], [7.97, 8.101, 12.057], [4.197, 8.181, 10.368], [3.22, 3.432, 14.985], [4.675, 5.41, 12.642], [2.915, 2.985, 18.365], [2.418, 1.971, 14.314], [5.207, 6.007, 16.772]]}, "structure_after_r2SCAN": {"cell_angstrom": [10.5, 10.5, 31.0], "elements": "Si Si O O Si O Si O Si Si O O O O O O Si O O Si O O Si O O O O O Si O O O O Si O O Si Si O O Si O Si Si O O Si Si O O O O O O Si O O O O O O O Si O O Si O Si Si O O Si O O O O O O Hf O Hf O O O Hf O O O O O O O Hf O O Hf O O O Hf O Hf Hf Hf Hf O Hf O Hf Hf O Hf O O O O O Hf O O Hf Hf O O Hf Hf O O O O O O O O O Hf Hf O O O Hf O Hf Hf Nb Nb O Nb O O O O O Nb O O O O O In O O O O O In O O In O O Nb O O In Nb In In O O", "tags": "010100001110000111011110010011111110011000011100010101100011100111101110222111122111211111221222111121221221211221212112212121111211122211211112111111111111111111111111111111111111", "positions_angstrom": [[4.026, 0.804, 6.112], [9.052, 4.404, 10.434], [7.85, 9.579, 5.266], [6.544, 7.331, 10.1], [6.425, 9.243, 6.024], [7.815, 1.216, 8.48], [9.622, 6.257, 5.941], [5.628, 2.714, 8.759], [1.221, 8.111, 15.259], [2.719, 2.478, 10.826], [0.957, 5.714, 11.829], [0.784, 2.546, 5.421], [5.471, 4.987, 5.472], [0.204, 5.222, 5.241], [9.85, 6.064, 7.56], [4.564, 7.458, 8.57], [7.052, 2.28, 9.44], [1.798, 9.802, 9.348], [6.724, 6.075, 7.533], [5.844, 6.543, 8.812], [10.362, 4.267, 9.528], [3.644, 3.685, 10.244], [0.587, 4.225, 12.375], [9.876, 7.841, 5.594], [8.093, 5.905, 5.432], [2.004, 1.328, 16.756], [2.8, 4.302, 5.36], [1.184, 4.244, 7.434], [7.461, 6.695, 11.317], [6.902, 1.763, 10.976], [1.408, 6.312, 9.268], [2.2, 1.827, 9.445], [5.877, 0.748, 13.07], [4.671, 3.97, 9.044], [5.577, 5.152, 9.622], [3.598, 0.368, 7.645], [8.024, 10.09, 8.389], [1.921, 6.482, 10.804], [0.268, 6.972, 15.969], [4.524, 2.376, 5.956], [1.084, 0.961, 5.724], [5.212, 10.276, 5.639], [9.383, 9.387, 5.836], [8.676, 9.313, 11.33], [9.532, 3.848, 11.886], [3.771, 1.692, 11.768], [1.238, 4.073, 5.822], [2.177, 0.593, 8.434], [4.113, 4.438, 7.613], [9.4, 10.132, 17.502], [6.049, 7.687, 5.625], [3.484, 6.138, 10.931], [2.629, 0.649, 5.243], [8.01, 9.58, 9.893], [7.318, 1.268, 12.456], [6.734, 9.429, 7.626], [9.28, 9.691, 7.441], [1.032, 0.646, 7.312], [7.924, 3.61, 9.631], [1.512, 3.111, 11.657], [10.198, 9.009, 10.951], [10.432, 10.447, 5.143], [4.257, 4.004, 6.055], [8.463, 0.118, 12.292], [8.687, 5.968, 10.552], [1.224, 9.487, 10.836], [3.757, 9.966, 13.453], [0.467, 5.274, 8.454], [4.489, 0.339, 12.255], [5.27, 3.424, 14.075], [2.062, 8.1, 11.155], [6.55, 6.152, 5.939], [5.725, 9.648, 24.599], [8.191, 8.229, 23.256], [3.175, 9.772, 24.712], [7.985, 7.855, 16.529], [9.054, 1.843, 18.533], [0.514, 1.046, 22.762], [10.478, 1.414, 17.022], [0.198, 9.8, 24.755], [10.027, 1.226, 24.402], [4.278, 2.711, 21.036], [0.505, 8.082, 22.771], [4.295, 9.557, 20.722], [9.794, 4.563, 24.269], [7.832, 5.207, 17.592], [4.699, 7.515, 12.747], [1.35, 9.18, 16.494], [6.733, 1.649, 19.478], [0.436, 4.726, 22.563], [3.286, 6.43, 24.64], [8.215, 4.377, 23.085], [4.86, 4.558, 20.708], [0.79, 2.888, 24.549], [8.66, 6.255, 24.73], [6.946, 9.834, 23.029], [6.478, 9.713, 18.216], [0.501, 4.147, 13.965], [6.572, 4.427, 19.835], [4.261, 6.292, 18.056], [5.755, 1.173, 22.793], [5.78, 8.165, 20.374], [4.43, 8.112, 24.15], [2.12, 2.884, 23.023], [8.17, 0.026, 19.201], [2.943, 8.139, 22.736], [1.831, 9.835, 23.106], [9.425, 0.367, 20.751], [4.482, 0.926, 24.403], [10.252, 8.249, 17.805], [3.901, 1.045, 18.844], [9.852, 7.904, 24.307], [0.6, 6.315, 24.611], [5.615, 4.896, 22.596], [3.02, 4.677, 22.795], [0.652, 8.881, 13.986], [6.008, 1.616, 25.411], [8.111, 6.337, 19.362], [7.292, 6.757, 21.148], [8.877, 2.835, 25.111], [7.156, 6.204, 23.212], [5.09, 0.965, 20.508], [8.266, 0.745, 23.681], [9.089, 4.445, 19.914], [4.549, 4.813, 24.304], [0.508, 4.709, 20.369], [2.4, 6.316, 17.54], [4.283, 6.614, 20.38], [6.27, 7.041, 18.669], [3.706, 2.89, 24.474], [7.948, 5.099, 14.867], [1.644, 6.371, 20.875], [3.808, 8.32, 18.591], [5.778, 6.642, 24.587], [2.96, 1.021, 22.882], [1.913, 6.339, 23.042], [7.74, 3.312, 18.611], [1.754, 9.963, 21.079], [6.238, 4.168, 25.091], [1.317, 4.005, 18.703], [0.859, 5.185, 17.055], [6.848, 9.929, 20.908], [2.614, 8.162, 20.283], [7.067, 2.682, 24.171], [6.169, 2.146, 15.209], [7.112, 6.131, 16.08], [0.968, 0.988, 18.884], [4.301, 8.36, 14.335], [8.715, 8.329, 19.232], [4.801, 9.966, 10.968], [1.176, 8.625, 19.045], [1.23, 2.811, 21.042], [10.083, 1.323, 15.021], [6.557, 9.26, 16.429], [4.076, 4.416, 18.784], [1.463, 0.225, 11.8], [6.959, 0.299, 15.527], [10.194, 6.242, 18.504], [4.594, 9.422, 16.125], [3.033, 10.069, 17.536], [7.712, 2.307, 13.641], [7.138, 2.88, 16.569], [6.718, 5.624, 12.231], [3.164, 4.629, 13.438], [6.065, 7.815, 15.012], [9.256, 3.364, 14.703], [5.646, 8.135, 22.501], [10.101, 3.488, 16.652], [0.945, 0.405, 13.784], [4.506, 2.066, 16.001], [2.738, 7.518, 14.911], [0.65, 0.955, 20.637], [2.473, 4.016, 16.236], [8.008, 8.036, 12.06], [4.323, 8.093, 10.533], [3.283, 3.266, 14.714], [4.762, 5.284, 12.423], [2.983, 2.763, 18.036], [2.402, 1.865, 14.049], [5.29, 5.726, 16.377]]}, "run_times": ["melt and quench of 2 cells with the learned potential PET-MAD, 64 runs (180 atoms): 2,372 to 5,645 s each on 4 vCPUs (AMD EPYC, Intel Xeon).", "r²SCAN relaxation, 128 runs (180 atoms): 135 to 1,018 s each on 16 vCPUs (AMD EPYC, Intel Xeon).", "HSE06 single point, 4 runs (180 atoms): 771 to 895 s each on 16 vCPUs (AMD EPYC)."]}